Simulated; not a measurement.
{"film": "amorphous InGaZnO₄", "defect": "one H in an oxygen vacancy", "method": "Plane-wave PAW DFT in VASP 6.6.1, with the potentials In_d, Ga_d_GW, Zn, O and H, at 450 eV, in a periodic amorphous cell of about 72 metal atoms, made self-consistent at the one k-point (¼, ¼, ¼). Each run begins with a rough one in PBEsol, which in a charged cell gives a BRMIX warning, as it starts from neutral atoms. Every run is a single point at a structure that r²SCAN relaxed in our DFT code, in a cell that a learned potential had quenched. A defect's structure is a minimum from a search about one site. It needn't be the lowest there, nor its charge the stable one. The cell has one defect for about 100 O, and a uniform background cancels any charge. Its O are matched to the perfect film's by the least movement, which also names any vacant site, and a distance from the defect is from the nearest of that site and its H. r²SCAN and LAK are meta-GGAs, and HSE06 is a screened hybrid. A shift is a core electron's binding energy, as XPS sees it, less its element's mean in the perfect cell. An initial-state shift has no hole, and is that of the depth of r²SCAN's 1s level, for the metals too. A shift with the hole comes from the cost in total energy of taking an electron from one atom's O 1s, In 3d, Ga 2p or Zn 2p shell and out of the cell, while the valence electrons relax, without spin, and the atoms and the other core electrons are held. That cost less the 1s level's depth is set against its mean over eight O, or two atoms of that metal, drawn at random from the perfect cell, and the difference is added to the initial-state shift. A defect's cell is aligned with the perfect one on the levels of the half of the atoms that lie furthest from the defect. The atoms described are any hydroxyl's O, the nearest metal to any H on metal and, where electrons are trapped, the nearby metal or pair of metals whose spheres gain most s electrons in r²SCAN. Beside an H, those must also match the metals that hold the electrons in our DFT code. If that leaves no O or no metal, the most changed one is added, which is that within 4 Å whose 1s level the defect moves most, up or down. In, Ga and Zn count as bonded to O within 2.65, 2.35 and 2.5 Å, and to H within 2.45, 2.2 and 2.25, and H to O within 1.3.", "film's_making": "The film is modelled by 8 cubic, periodic and stoichiometric cells of 168 atoms, with no surface and no hydrogen of their own. A learned potential cooled each from a melt, at 10 K/ps from 1,900 to 700 K, at no pressure. r²SCAN relaxed the cells to zero pressure, though a cube keeps a shear stress of about 1 GPa, and aged them: it put a vacancy (neutral, and +2) or a proton at each O, or a hydride beside each metal atom, relaxed, undid that and relaxed again, and kept any form that was over 0.04 eV lower with no O–O or metal–metal bond. A wider search can still find lower ones. A sputtered or ALD film isn't made so, and its structure may differ.", "known_errors": "An initial-state shift can have the wrong sign beside a defect: in our first 450 or so defects, r²SCAN's hole added 0.4 to 1.0 eV at a hydroxyl, and took 0.3 to 1.0 eV from a metal with trapped electrons, 0.2 ± 0.1 from a hydride's metal and 0.1 ± 0.2 from an O beside a vacancy. Beside a charged defect that was alone, with no free carriers, the shifts would be roughly 0.2 eV higher for each positive charge and lower for each negative one, which can be 100% of them, and that isn't added. The few drawn atoms leave the zero of the shifts with a hole unsure by about 0.04 eV, or 8% of a shift of 0.5 eV. In five defects' cells, a cutoff of 600 eV or four k-points moved r²SCAN's shifts by at most 0.01 eV, or 2% of their mean size. Between gases, such shifts were within about 5% of those of PySCF with all electrons, though each metal had only two or three gases. No larger cell was tried, and no second code has repeated a film.", "lab_check": "Against hydroxyls' measured O 1s shifts in eight crystalline hydroxides and oxyhydroxides, r²SCAN's were 14% (0.16 eV) off on average, mostly too small, which passes our bar of 25%. LAK's and HSE06's were 12% off. In amorphous InGaZnO₄, ZnGa₂O₄ and ZnAl₂O₄, seven separations of O 1s from a metal's line, less the same in that metal's own oxide, were 92% (0.23 eV) off in r²SCAN, which misses that bar, though the sources themselves scatter by 0.1 to 0.3 eV. The shifts of metal–metal bonds in GaSe and InSe had the right sign and were 33% too small, but are too few for a test. No shift at a vacancy or a hydride was checked.", "series": "XPS shifts: single H atoms in oxygen vacancies in amorphous InGaZnO₄", "cell": {"name": "cell 2, site 83", "atoms_with_no_defect": "In24 Ga24 Zn24 O96", "side_Å": 12.93, "film's_density_g/cm³": 5.84}, "charge": "+1", "hydrogen_is": "H on metal", "metals_about_the_vacant_site_in_the_perfect_film": "InGaZn2", "atoms_within_4_Å_of_the_defect_or_described_below,_by_their_numbers_in_this_cell,_xyz_in_Å": "the vacant site: 0.56 0.09 -0.45; H 167: 0.00 0.00 0.00; Ga 42: 0.11 1.10 1.11; In 2: 1.60 -1.92 0.09; O 103: 2.80 -0.53 -0.77; Zn 50: 2.13 0.80 -2.40; O 73: 0.04 -2.15 1.51; O 97: -0.60 2.68 0.38; O 157: -2.23 -0.08 -1.65; Zn 63: -1.94 1.81 -0.89; O 129: 2.12 2.34 -1.25; O 104: 1.78 1.37 1.83; O 96: -0.83 0.91 2.69; O 110: 0.38 1.34 -3.44; O 164: 0.54 -3.01 -1.50; Ga 34: -3.26 -0.72 -0.03; O 154: -2.32 -2.39 -0.35; In 19: -1.49 -2.19 -2.28; O 124: 2.73 -1.34 1.91; O 158: -3.36 1.18 0.28; Ga 27: -1.37 -3.24 0.98; In 12: 3.08 2.58 0.61; O 109: -0.15 -1.50 -3.75; O 78: 2.77 -0.77 -3.48; Zn 57: -2.80 0.83 2.50; Ga 28: 4.40 -0.43 0.22; Ga 41: 2.49 0.16 3.04; In 3: 0.51 4.00 -1.01; In 23: 1.61 -2.51 -3.27; O 144: -3.36 -0.97 1.89", "about_this_form": ["The film doesn't go back once this defect is undone, so its changes include a lasting rearrangement."], "atoms": [{"line": "O 1s of atom 157", "is": "the most changed O within 4 Å", "neighbours_(and_how_many_O_each_metal_has)": "Ga at 2.03 Å (5 O), Zn at 2.06 Å (4 O), In at 2.09 Å (5 O), In at 2.32 Å (6 O)", "from_the_defect_Å": 2.78, "in_the_perfect_film": "Zn at 1.90 Å (5 O), In at 2.04 Å (5 O), In at 2.19 Å (6 O)", "moved_from_there_Å": 0.25, "initial-state_shift_in_r²SCAN_eV": 0.17, "of_which_the_change_from_the_perfect_film_eV": 0.58, "shift_with_the_hole_eV": {"r²SCAN": 0.07, "LAK": 0.08, "HSE06": 0.09}}, {"line": "Ga 2p of atom 42", "is": "the nearest metal to an H on metal", "neighbours": "O at 1.84, 1.85 and 1.87 Å; H at 1.57 Å; nearest metal Zn at 2.96 Å", "from_the_defect_Å": 1.57, "in_the_perfect_film": "O at 1.85, 1.85, 1.85 and 1.86 Å; nearest metal Zn at 2.82 Å", "moved_from_there_Å": 0.21, "initial-state_shift_in_r²SCAN_eV": 0.0, "of_which_the_change_from_the_perfect_film_eV": -0.2, "shift_with_the_hole_eV": {"r²SCAN": -0.15, "LAK": -0.14, "HSE06": -0.19}}], "other_atoms_within_4_Å": {"columns": "the atom (and its neighbours), its distance from the defect in Å, its initial-state shift in r²SCAN, and the change in that from the perfect film, in eV", "rows": ["In 2 (5 O, was 6 O) 2.33 0.28 0.14", "O 103 (InGaZn, was In2GaZn) 2.34 -0.43 -0.30", "Zn 50 (5 O, was 4 O) 2.60 -0.04 -0.28", "O 73 (InGa2) 2.62 0.42 0.17", "O 97 (InGaZn2) 2.77 0.16 -0.18", "Zn 63 (4 O, was 5 O) 2.80 0.32 0.29", "O 129 (In3Zn) 2.86 -0.48 -0.08", "O 104 (InGa2, was InGa2Zn) 2.89 -0.01 -0.41", "O 96 (Ga2Zn) 2.96 -0.05 -0.25", "O 110 (Ga2Zn) 3.24 -0.31 -0.29", "O 164 (In4) 3.27 0.45 0.04", "Ga 34 (5 O, was 4 O) 3.34 -0.18 0.05", "O 154 (InGa2) 3.35 0.14 0.06", "In 19 (6 O) 3.49 -0.03 0.12", "O 124 (InGa2) 3.51 -0.21 -0.05", "O 158 (GaZn3, was GaZn2) 3.57 -0.42 -0.21", "Ga 27 (4 O) 3.65 0.01 0.03", "In 12 (6 O) 3.70 -0.59 -0.34", "O 109 (In2Ga) 3.72 -0.02 -0.01", "O 78 (In2Zn2) 3.84 0.11 -0.10", "Zn 57 (5 O, was 4 O) 3.84 -0.42 -0.09", "Ga 28 (4 O) 3.93 -0.35 -0.44", "Ga 41 (4 O) 3.94 -0.09 -0.14", "In 3 (6 O) 3.95 -0.40 -0.21", "In 23 (5 O) 3.97 0.04 -0.11", "O 144 (In2GaZn, was InGaZn) 3.98 -0.24 0.34"]}, "initial-state_shifts_in_r²SCAN_of_the_cell's_95_O": {"mean_change_from_the_perfect_film_of_the_15_within_4_Å_eV": -0.05, "greatest_eV": {"here": 0.77, "at_the_same_sites_in_the_perfect_film": 0.64}, "number_over_+0.8_eV": {"here": 0, "at_the_same_sites_in_the_perfect_film": 0}}, "rough_addition_to_the_shifts_beside_the_defect_if_it_were_alone,_with_no_background_or_free_carriers,_as_a_point_charge_in_the_film's_calculated_static_permittivity_eV": 0.2, "mean_seconds_for_one_hole_on_16_vCPUs,_with_the_last_two_starting_from_r²SCAN's_orbitals": {"the start in PBEsol": 251, "r²SCAN": 395, "LAK": 448, "HSE06": 2529}, "run_times": ["r²SCAN ground state, with core levels and field gradients, in VASP, 2 runs (168 atoms): 820 to 1,333 s each on 16 vCPUs (AMD EPYC).", "single points with a core hole in r²SCAN, then LAK, then HSE06, in VASP, 2 runs (168 atoms): 3,446 to 3,802 s each on 16 vCPUs (AMD EPYC, Intel Xeon).", "LAK ground state, with core levels and field gradients, in VASP (168 atoms): 984 s on 16 vCPUs (AMD EPYC).", "HSE06 ground state, with core levels and field gradients, in VASP (168 atoms): 3,084 s on 16 vCPUs (Intel Xeon)."]}